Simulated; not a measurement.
{"formula": "ZrTi3Mn2", "space_group": "P4/mmm", "property": "relaxed structure and formation energy", "method": {"name": "r²SCAN", "program": "dft", "known_error": "On magnetic metals in our tests, it missed measured formation enthalpies by 0.08 eV per atom and volumes by 2% on average. Its competing phases and elements may have used any of our builds. Put on one zero, their energies agreed within 0.13 meV per atom in nine of ten, but about one magnetic run in fifty ended in another state."}, "notes": ["A learned potential took the relaxation's first steps, and DFT finished it. No distortion of lower symmetry was looked for, except any that an order of spins or orbitals brings, so the crystal may be unstable against one.", "The hull is built from a list of measured and predicted phases of these elements, in the same method. Most of those were relaxed by a learned potential and then loosely by DFT, which in a few left the potential's cell as it was.", "In our tests the cohesive energies of 22 transition metals missed by 0.4 eV per atom on average, and a compound carries its elements' errors in proportion.", "The states at the Fermi level are averaged over about 0.1 eV.", "A label such as Ti1 counts that element's sites, in the structure's order.", "Our list of phases has no other structure of this formula, so none was compared.", "r²SCAN can give a metal moments that are too large, or that the real one lacks, and can choose the wrong order."], "caution": "Some of these results are doubtful; see the notes after them.", "structure": {"cell": {"a": 3.024, "c": 10.24}, "sites": [["Zr", "1a", 0, 0, 0], ["Ti", "1d", 0.5, 0.5, 0.5], ["Ti", "2h", 0.5, 0.5, 0.2183], ["Mn", "2g", 0, 0, 0.3516]], "relaxed_in": "r²SCAN", "before_relaxation": {"source": "a calculated one from the Alexandria database", "space_group": "P4/mmm", "cell": {"a": 3.024, "c": 10.174}, "sites": [["Zr", "1a", 0, 0, 0], ["Ti", "1d", 0.5, 0.5, 0.5], ["Ti", "2h", 0.5, 0.5, 0.2184], ["Mn", "2g", 0, 0, 0.3503]]}}, "values": {"formation_energy_eV_per_atom": -0.029, "energy_above_hull_meV_per_atom": 56, "cohesive_energy_eV_per_atom": 4.4, "band_gap_eV": 0.0, "states_at_fermi_level_per_eV_per_atom": 0.96, "unenhanced_sommerfeld_coefficient_mJ_per_K2_per_mol_of_atoms": 2.27, "density_g_per_cm3": 6.11, "volume_Å3_per_atom": 15.61, "magnetic_order": "ferrimagnetic", "kind_of_order_is_decided_in_this_method": true, "net_moment_μB_per_formula_unit": 0.43, "dimensions_of_bonding": 3, "is_polar": false, "nearest_neighbours_Å": {"Ti–Mn": 2.54, "Zr–Zr": 3.02}, "neighbours": {"Zr": "4 Zr at 3.02 Å and 8 Ti at 3.09 Å [cuboctahedron]", "Ti1": "8 Mn at 2.62 Å and 6 Ti (2 at 2.88 and 4 at 3.02 Å)", "Ti2": "4 Mn at 2.54 Å, 5 Ti (1 at 2.88 and 4 at 3.02 Å) and 4 Zr at 3.09 Å", "Mn": "8 Ti (4 at 2.54 and 4 at 2.62 Å) and 5 Mn (4 at 3.02 and 1 at 3.04 Å)"}, "shortest_distances_of_other_pairs_Å": {"Zr–Mn": 3.6}, "lowest_mixture_of_other_formulas": [{"formula": "ZrMn2", "space_group": "P6_3/mmc", "share_of_atoms": 0.5, "formation_energy_eV_per_atom": -0.171, "structure_is_from": "the Materials Project"}, {"formula": "Ti", "share_of_atoms": 0.5}], "energy_above_that_mixture_meV_per_atom": 56}, "notes_on_the_results": {"notes": ["The formation energy is relative to ω-Zr (lower in r²SCAN than its usual form), ω-Ti (lower in r²SCAN than its usual form) and antiferromagnetic δ-Mn (lower in r²SCAN than its usual form).", "In its magnetic order, a distortion shifts atoms by up to 0.02 Å, which is averaged out in the structure that is given."]}, "run_times": {"relaxation_and_ground_state": ["The learned potential PET-OMat, first guess at the structure, which DFT may not use (6 atoms): 12 s on 4 vCPUs (AMD EPYC).", "r²SCAN single point, 7 runs (spin-polarised): from 16 s (6 atoms, 128 k-points) to 2.1 min (12 atoms, 200 k-points, light settings) on 4 vCPUs (AMD EPYC), summing to 9.5 min.", "r²SCAN single point, 13 runs (12 atoms, spin-polarised, light settings): from 22 s (243 k-points) to 2.4 min (200 k-points) on 16 vCPUs, summing to 18 min.", "r²SCAN relaxation, 7 runs (6 atoms): from 8 s (972 k-points, 4 steps) to 45 s (972 k-points, spin-polarised, 7 steps) on 16 vCPUs (AMD EPYC), summing to 2.7 min.", "r²SCAN relaxation (6 atoms, 392 k-points, 5 steps): 12 s on 4 vCPUs (AMD EPYC).", "r²SCAN single point, 25 runs: from 6 s (6 atoms, 972 k-points) to 47 s (12 atoms, 242 k-points, spin-polarised, light settings) on 4 vCPUs (AMD EPYC), summing to 8.7 min.", "r²SCAN relaxation, 3 runs (6 atoms, 392 k-points, spin-polarised, 5 steps): 98 s to 4.2 min each on 16 vCPUs, summing to 9.9 min.", "r²SCAN relaxation, with its SCF unconverged (6 atoms, 392 k-points, spin-polarised): 81 s on 16 vCPUs (AMD EPYC).", "r²SCAN single point with band energies (6 atoms, 972 k-points, bands at 234 k-points, spin-polarised): 26 s on 16 vCPUs (AMD EPYC).", "Together these used 9.8 vCPU-hours."]}}